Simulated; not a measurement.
{"material": "amorphous SiO₂/largely crystalline HfO₂ with an oxide layer of 50% Li and 50% Mg", "family": "dipole layers between amorphous silica and largely crystalline hafnia", "design": {"dopant": "Li", "codopant": "Mg", "share": 50}, "added_cations_1e14_per_cm2": {"Li": 3.63, "Mg": 3.63}, "method": "Learned potentials made this structure. NEP89 quenched the two films, and PET-MAD relaxed them, and then, with every mass set to 25 u, melted the middle of the stack at 5000 K, held it at 3200 K for 4.5 ps, cooled it to 1400 K in 9 ps and then to 100 K, and relaxed it. r²SCAN at 500 eV (PAW, Γ point, dipole correction) then relaxed it for up to 12 steps, towards 0.12 eV/Å. Atoms tagged 0 stayed where the potentials put them, and those tagged 2 moved as one body. The undoped stacks' and crystalline oxides' values were calculated beforehand in the DFT code, with the same PAW files. A threshold shift is the vacuum step of a blank, which is the same stack with a layer of HfO₂, less this stack's.", "check_against_measurements": "This method missed its check: for six elements, differences between mean shifts were 0.32 V off, where 0.25 was allowed and predicting no change gives 0.44. That supports a large change's direction, and not its size. The other quantities are unchecked. No measured shift was compared for Li.", "limits": "There is no silicon channel, gate metal or fixed charge, and the layer was put at the interface by hand. The potentials have no explicit long-range electrostatics. PET-MAD's energies favour large dipoles more than r²SCAN's do, so it probably exaggerates differences between layers. The slab's free faces can set its gap. The melt's height is fixed by an assumed volume for each oxide, which the added thickness mostly repeats.", "note": "This is one small glass. Its step scatters from glass to glass by 0.6 to 1.2 V, depending on the layer, so only the mean of many is a prediction. A state's shares are as the DFT code divides it among the atoms, and another division would give other shares.", "zero_of_the_shifts": "The blank only adds HfO₂ to HfO₂, which should shift nothing, yet its vacuum step lies 0.26 ± 0.05 V from that of the stack with no layer, for an unknown cause. So the zero of these shifts is unsure by about that much, and those from the blank were mostly more negative than the measured ones.", "threshold_shift_of_all_cells_V": {"mean": -0.678, "standard_error": 0.085, "cells": 128, "mean_from_the_stack_with_no_layer": -0.414}, "r2SCAN": {"vacuum_step_hafnia_less_silica_eV": -0.736, "slab_gap_eV": 4.174, "highest_filled_state_shares": {"Si": 0.03, "O": 0.95, "Hf": 0.0, "Mg": 0.01, "Li": 0.0}, "lowest_empty_state_shares": {"Si": 0.0, "O": 0.4, "Hf": 0.59, "Mg": 0.0, "Li": 0.0}, "threshold_shift_V": -1.356, "largest_force_left_eV_per_angstrom": 0.575, "dopants": {"Li": {"effective_coordination_number": 2.72, "oxygen_bond_angstrom": 1.983, "share_of_its_oxygens_on_Si": 0.64, "share_of_its_oxygens_on_Hf": 0.73}, "Mg": {"effective_coordination_number": 3.52, "oxygen_bond_angstrom": 1.985, "share_of_its_oxygens_on_Si": 0.67, "share_of_its_oxygens_on_Hf": 0.58}}, "Si_O_Si_bridges": 39, "oxygens_on_one_Si": 18, "O_O_bonds": 0}, "structure_from_the_learned_potentials": {"cell_angstrom": [10.5, 10.5, 28.0], "elements": "Si O Si Si Si O O O O Si O O Si O O O O O Si O O Si O O Si Si O Si O Si O O O O Si O O Si O Si O O O Si Si O Si Si Si O Si O O O Si O O O O O O O O Si O O O O O Si O O O Hf Hf Hf Hf Hf Hf O Hf O Hf O O O O O Hf Hf O O O O Hf O O O Hf O O O O O Hf O O O O Hf Hf Hf Hf O O O O O O O O Hf O Hf O O O Hf O O O O Hf O O O O Hf O Hf O O Hf O Mg O O Li O Mg Li O O O Mg Mg Li Li", "tags": "11110110001110111110001100100110001001000111100100111100011001000011011112122121111121212221122221111212121121221211221111211221112211222222122211111111111111", "positions_angstrom": [[9.067, 10.006, 10.94], [7.761, 10.041, 11.893], [3.845, 7.249, 15.413], [2.102, 7.051, 9.578], [8.864, 7.868, 6.485], [9.196, 1.006, 14.026], [1.212, 5.705, 9.835], [5.533, 2.681, 6.823], [7.373, 4.471, 6.183], [2.384, 2.802, 9.038], [8.847, 4.506, 16.064], [9.449, 4.131, 10.342], [5.858, 9.473, 14.7], [10.433, 10.126, 8.713], [3.714, 9.704, 10.143], [8.757, 0.861, 9.993], [9.012, 8.501, 10.3], [3.312, 1.75, 9.88], [7.831, 7.652, 9.534], [9.747, 3.645, 5.534], [7.304, 3.575, 8.627], [9.928, 2.061, 5.914], [3.404, 7.814, 16.929], [10.46, 10.297, 11.65], [4.35, 5.27, 8.943], [6.373, 3.944, 7.333], [2.007, 7.919, 10.94], [0.784, 9.171, 7.701], [3.167, 4.187, 8.823], [0.385, 3.54, 13.339], [0.992, 4.021, 14.749], [6.188, 0.344, 5.804], [8.029, 0.079, 7.649], [1.421, 7.861, 8.387], [0.516, 4.456, 10.604], [2.064, 2.247, 7.575], [4.922, 0.519, 8.156], [6.529, 0.526, 12.105], [10.311, 8.581, 6.564], [8.949, 4.845, 6.315], [3.718, 6.763, 9.022], [9.05, 6.649, 14.663], [7.415, 9.294, 15.096], [8.482, 4.642, 9.164], [4.443, 0.554, 9.707], [1.906, 10.106, 7.018], [2.13, 1.106, 6.442], [8.228, 2.271, 13.784], [5.07, 1.144, 6.656], [5.334, 5.141, 7.674], [3.147, 8.997, 11.543], [4.23, 8.022, 12.149], [5.59, 0.998, 10.815], [7.894, 6.012, 9.768], [7.746, 10.481, 6.043], [3.649, 1.097, 5.858], [9.071, 6.394, 5.81], [5.083, 5.028, 10.414], [9.235, 3.479, 13.344], [9.815, 1.931, 7.543], [0.899, 1.515, 5.443], [5.646, 10.272, 13.223], [9.45, 4.824, 7.872], [9.256, 0.728, 8.482], [8.181, 7.773, 7.97], [7.981, 8.925, 5.604], [1.026, 2.134, 12.871], [7.114, 2.031, 12.517], [8.751, 1.072, 5.326], [7.937, 5.719, 15.423], [6.405, 8.122, 9.977], [1.164, 3.046, 10.043], [4.705, 3.389, 13.454], [6.969, 9.152, 22.244], [5.197, 4.049, 15.192], [8.719, 6.567, 21.146], [5.216, 1.316, 21.143], [4.655, 1.035, 17.251], [5.216, 6.565, 21.147], [3.06, 10.32, 17.465], [7.984, 2.753, 17.01], [0.087, 8.852, 14.229], [9.155, 8.467, 15.603], [1.103, 4.372, 17.482], [1.715, 10.446, 22.614], [8.676, 1.067, 19.086], [10.472, 5.159, 20.666], [1.287, 1.695, 18.984], [10.468, 9.154, 22.245], [1.716, 6.566, 21.15], [10.464, 10.408, 20.661], [1.793, 6.867, 19.116], [5.165, 8.006, 14.838], [3.465, 10.403, 20.659], [10.468, 3.902, 22.247], [6.968, 2.429, 20.855], [1.715, 2.752, 22.671], [7.495, 6.665, 16.709], [0.033, 3.434, 18.775], [0.206, 7.313, 16.618], [8.58, 3.867, 18.66], [8.718, 8.003, 22.672], [1.975, 0.4, 15.008], [5.216, 10.444, 22.616], [7.037, 5.579, 18.42], [10.468, 7.684, 20.855], [10.387, 10.055, 16.387], [6.849, 0.978, 17.234], [8.715, 10.445, 22.62], [3.438, 8.666, 18.712], [8.718, 1.316, 21.145], [3.468, 9.152, 22.244], [0.504, 0.243, 13.566], [1.717, 8.006, 22.674], [5.04, 1.653, 19.086], [5.393, 6.472, 19.037], [6.969, 10.402, 20.66], [3.466, 7.678, 20.858], [5.317, 9.388, 18.491], [8.891, 9.084, 18.16], [6.707, 5.218, 14.534], [7.196, 10.092, 18.619], [10.467, 2.436, 20.852], [1.77, 9.248, 16.1], [10.011, 2.156, 17.19], [6.968, 7.679, 20.856], [8.714, 5.194, 22.617], [0.013, 7.535, 18.578], [1.231, 9.206, 18.432], [8.807, 6.529, 19.079], [5.217, 2.752, 22.669], [3.463, 5.151, 20.664], [10.403, 0.33, 18.269], [3.882, 2.696, 16.376], [6.965, 5.153, 20.661], [3.466, 2.429, 20.856], [5.215, 5.193, 22.619], [3.466, 3.9, 22.247], [8.719, 2.753, 22.673], [1.714, 1.318, 21.141], [4.951, 10.499, 15.529], [5.218, 8.003, 22.67], [6.967, 3.9, 22.245], [1.717, 5.195, 22.626], [5.513, 3.494, 11.768], [6.344, 4.042, 17.211], [4.022, 5.655, 15.431], [1.566, 1.179, 11.252], [2.498, 7.849, 14.696], [0.158, 5.356, 15.961], [1.26, 7.613, 13.296], [0.763, 4.657, 12.178], [2.46, 10.147, 12.447], [7.268, 2.569, 15.051], [5.237, 7.025, 10.931], [1.916, 3.015, 16.184], [4.034, 3.482, 19.258], [3.636, 0.506, 13.997]]}, "structure_after_r2SCAN": {"cell_angstrom": [10.5, 10.5, 28.0], "elements": "Si O Si Si Si O O O O Si O O Si O O O O O Si O O Si O O Si Si O Si O Si O O O O Si O O Si O Si O O O Si Si O Si Si Si O Si O O O Si O O O O O O O O Si O O O O O Si O O O Hf Hf Hf Hf Hf Hf O Hf O Hf O O O O O Hf Hf O O O O Hf O O O Hf O O O O O Hf O O O O Hf Hf Hf Hf O O O O O O O O Hf O Hf O O O Hf O O O O Hf O O O O Hf O Hf O O Hf O Mg O O Li O Mg Li O O O Mg Mg Li Li", "tags": "11110110001110111110001100100110001001000111100100111100011001000011011112122121111121212221122221111212121121221211221111211221112211222222122211111111111111", "positions_angstrom": [[8.956, 10.081, 11.021], [7.612, 10.157, 11.922], [3.427, 7.31, 15.367], [2.1, 7.039, 9.571], [8.864, 7.868, 6.485], [8.644, 1.258, 14.264], [1.187, 5.7, 9.826], [5.533, 2.681, 6.823], [7.373, 4.471, 6.183], [2.384, 2.802, 9.038], [8.366, 4.739, 16.048], [9.434, 4.047, 10.295], [5.449, 9.58, 14.684], [10.433, 10.126, 8.713], [3.749, 9.617, 10.016], [8.761, 0.889, 9.997], [8.943, 8.586, 10.354], [3.293, 1.731, 9.852], [7.833, 7.669, 9.541], [9.747, 3.645, 5.534], [7.304, 3.575, 8.627], [9.928, 2.061, 5.914], [2.996, 7.928, 16.861], [10.247, 10.399, 11.912], [4.35, 5.27, 8.943], [6.373, 3.944, 7.333], [1.995, 7.924, 10.918], [0.784, 9.171, 7.701], [3.167, 4.187, 8.823], [0.079, 3.735, 13.388], [0.661, 4.427, 14.718], [6.188, 0.344, 5.804], [8.029, 0.079, 7.649], [1.421, 7.861, 8.387], [0.479, 4.448, 10.586], [2.064, 2.247, 7.575], [4.922, 0.519, 8.156], [6.353, 0.6, 12.129], [10.311, 8.581, 6.564], [8.949, 4.845, 6.315], [3.718, 6.763, 9.022], [8.658, 6.852, 14.684], [6.978, 9.438, 15.157], [8.478, 4.641, 9.162], [4.393, 0.526, 9.676], [1.906, 10.106, 7.018], [2.13, 1.106, 6.442], [7.823, 2.556, 13.835], [5.07, 1.144, 6.656], [5.334, 5.141, 7.674], [3.17, 9.008, 11.464], [4.224, 8.021, 12.111], [5.508, 1.026, 10.783], [7.97, 6.032, 9.793], [7.746, 10.481, 6.043], [3.649, 1.097, 5.858], [9.071, 6.394, 5.81], [5.09, 5.013, 10.395], [8.909, 3.694, 13.392], [9.815, 1.931, 7.543], [0.899, 1.515, 5.443], [5.414, 10.352, 13.192], [9.45, 4.824, 7.872], [9.256, 0.728, 8.482], [8.181, 7.773, 7.97], [7.981, 8.925, 5.604], [0.637, 2.25, 13.088], [6.836, 2.163, 12.517], [8.751, 1.072, 5.326], [7.493, 5.979, 15.408], [6.382, 8.075, 9.952], [1.196, 3.056, 10.086], [4.436, 3.557, 13.331], [6.572, 9.404, 22.165], [4.976, 4.127, 15.066], [8.322, 6.82, 21.066], [4.82, 1.568, 21.063], [4.205, 1.217, 17.154], [4.82, 6.817, 21.067], [2.672, 10.436, 17.39], [7.55, 3.014, 17.064], [-0.346, 8.964, 14.241], [8.72, 8.672, 15.67], [0.684, 4.793, 17.422], [1.319, 10.698, 22.534], [8.278, 1.279, 18.988], [10.075, 5.411, 20.586], [0.887, 1.953, 18.897], [10.072, 9.406, 22.165], [1.32, 6.818, 21.07], [10.068, 10.66, 20.581], [1.439, 7.133, 19.043], [4.74, 8.113, 14.839], [3.069, 10.655, 20.579], [10.072, 4.154, 22.167], [6.572, 2.681, 20.775], [1.319, 3.004, 22.591], [7.095, 6.95, 16.679], [-0.321, 3.699, 18.656], [-0.156, 7.565, 16.582], [8.2, 4.118, 18.655], [8.322, 8.255, 22.592], [1.696, 0.278, 14.834], [4.82, 10.696, 22.536], [6.624, 5.856, 18.393], [10.072, 7.936, 20.775], [10.061, 10.381, 16.197], [6.408, 1.236, 17.16], [8.319, 10.697, 22.54], [3.085, 8.839, 18.636], [8.322, 1.568, 21.065], [3.072, 9.404, 22.164], [-0.066, 0.46, 13.889], [1.321, 8.258, 22.594], [4.617, 1.858, 18.988], [4.968, 6.768, 18.961], [6.573, 10.654, 20.58], [3.07, 7.93, 20.778], [4.938, 9.606, 18.404], [8.485, 9.332, 17.908], [6.261, 5.56, 14.487], [6.797, 10.337, 18.51], [10.071, 2.688, 20.772], [1.38, 9.274, 16.024], [9.551, 2.446, 17.142], [6.572, 7.931, 20.776], [8.318, 5.446, 22.537], [-0.352, 7.77, 18.539], [0.776, 9.449, 18.348], [8.399, 6.818, 19.009], [4.821, 3.004, 22.59], [3.067, 5.403, 20.584], [10.033, 0.616, 18.128], [3.591, 2.972, 16.302], [6.569, 5.405, 20.582], [3.07, 2.681, 20.776], [4.819, 5.446, 22.539], [3.07, 4.153, 22.167], [8.323, 3.005, 22.593], [1.318, 1.57, 21.062], [4.554, 10.661, 15.453], [4.821, 8.255, 22.59], [6.571, 4.152, 22.165], [1.321, 5.447, 22.546], [5.31, 3.46, 11.669], [5.945, 4.33, 17.222], [3.545, 5.683, 15.473], [1.42, 1.137, 11.52], [2.082, 7.839, 14.62], [-0.381, 5.657, 15.839], [0.902, 7.972, 13.13], [0.584, 4.704, 12.158], [2.526, 10.224, 12.253], [6.752, 2.932, 15.012], [5.269, 6.989, 10.975], [2.074, 4.26, 16.07], [3.712, 3.586, 19.147], [3.269, 0.492, 13.834]]}, "run_times": ["melt and quench of 2 cells with the learned potential PET-MAD, 64 runs (158 atoms): 2,810 to 4,881 s each on 4 vCPUs (AMD EPYC, Intel Xeon).", "r²SCAN relaxation, 128 runs (158 atoms): 86 to 916 s each on 16 vCPUs (AMD EPYC, Intel Xeon).", "HSE06 single point, 4 runs (158 atoms): 367 to 1,049 s each on 16 vCPUs (AMD EPYC, Intel Xeon)."]}